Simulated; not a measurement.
{"formula": "HfZrRh6", "space_group": "P4/mmm", "property": "optical response and colour of a metal", "method": {"name": "r²SCAN", "program": "dft", "known_error": "In our tests on 21 metals, its reflectance near 633 nm missed the measured one by 4 percentage points in the median, but by 19 to 28 in copper, TiN and AuAl₂, and in an earlier test by 38 in VN."}, "notes": ["The spectrum is that of independent particles, without local fields or spin–orbit coupling. The free electrons' damping isn't calculated, but taken as 0.1 eV. The transitions between bands are smeared by 0.1 eV, and their lifetimes, which would smooth peaks and dips, are left out.", "A reflectance is a flat surface's at normal incidence, and the colour is that of its mirror reflection in daylight. They and ε are means over polarisations. The film is free-standing and has that mean ε, and the sunlight is AM1.5G. The sphere is far smaller than the wavelength, and a value for a range is a mean over photon energy. The dip is the lowest clear local minimum from 390 to 750 nm, and its place is only rough.", "The lowest plasmon is taken as the first energy at which ε₁ rises through zero with an ε₂ under 2, or under 5 if that zero is sharp. The strongest peak of energy loss can lie far higher. Over 8 eV ε₁ often grazes zero, so the plasmon can be many eV wide, and another zero could have counted. Its energy hasn't been tested against measurement."], "structure": {"cell": {"a": 5.549, "c": 3.921}, "sites": [["Hf", "1a", 0, 0, 0], ["Zr", "1c", 0.5, 0.5, 0], ["Rh", "2f", 0, 0.5, 0], ["Rh", "4k", 0.2485, 0.2485, 0.5]], "relaxed_in": "r²SCAN", "starting_structure": "a guess, made by putting other elements into another crystal's structure, and relaxing or resizing it with learned potentials"}, "values": {"unscreened_plasma_energy_of_free_electrons_eV": 5.78, "polarisation_of_plasmon_and_onset": "none, as they are those of the mean ε", "lowest_plasmon_eV": 10.19, "interband_onset_eV": null, "reflectance_percent": {"450 nm": 57, "550 nm": 45, "633 nm": 67, "650 nm": 68}, "permittivity_at_633_nm": {"ε1": -12, "ε2": 20}, "dip_in_reflectance": {"wavelength_nm": 520, "reflectance_percent": 39}, "interband_ε2": {"0.5 eV": 22, "0.75 eV": 38, "1 eV": 58, "1.25 eV": 48, "1.5 eV": 37, "2 eV": 18, "3 eV": 21, "5 eV": 11}, "plasmonic_quality_−ε1/ε2_at_633_nm": 0.59, "colour_CIELAB": {"L*": 76, "a*": 19, "b*": -4, "C*": 19}, "sunlight_absorbed_by_an_opaque_piece_percent": 36, "daylight_through_a_10_nm_film_percent": 30, "width_of_hyperbolic_range_eV": 0.0, "absorption_of_a_small_sphere_in_water_um2_per_um3": {"400 to 700 nm": 12, "700 to 1350 nm": 3.3}, "mean_interband_ε2_from_800_to_2500_nm": 43}, "ground_state": {"method": "r²SCAN", "program": "dft", "energy_above_hull_meV_per_atom": 0, "magnetic_order": "none"}, "notes_on_the_results": {"notes": ["The mean ε₁ first rises through zero at 0.81 eV, but with an ε₂ of 49 that is too damped to count as a plasmon. The lowest zero that is sharp, or has little loss, is the plasmon at 10.19 eV.", "Up to 8 eV, the mean ε₂ of the transitions between bands has local peaks of 59 at 1.0 eV, 27 at 2.7 eV and 26 at 3.6 eV. It is already over 1 at 0.3 eV, the lowest energy that is looked at, so no onset is given. A clear window, in which it stays under 1 just above the plasmon, is looked for only where the plasmon lies under 5 eV.", "Between 0.5 and 5 eV, a small sphere of it in water absorbs with its most prominent peak at 2.24 eV, where its cross-section for each volume is 19 μm² per μm³ and ε is −1.2 + 12i for the polarisation that absorbs most. By 5 eV that cross-section has risen further, to 40. The sphere's plasmon needs ε₁ near −3.5 and a small ε₂."]}, "run_times": {"this_property": ["r²SCAN single point with independent-particle optics (8 atoms, 504 k-points, 252-point k-mesh for the optics, 151 bands, k·p interpolation between the k-points): 1.9 min on 4 vCPUs (AMD EPYC)."]}}